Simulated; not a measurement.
{"fragment": "Si3H8", "formula": "Si3H8", "covered_by": "Si*, 18 in the cell, or 15.6 a nm²", "face": "NiSi₂(111)", "about": "Part of a network of reactions for the thermal atomic layer deposition of NiSi2 on itself. The slab was cut from the crystal at rev-vdW-DF2's lattice (a = 5.437 Å), and is 10.9 Å thick, with its lowest 50% of atoms held and Si outermost. In rev-vdW-DF2 it had the lowest surface energy of 18 endings of 9 low-index faces that aren't polar, each in its smallest cell, at chemical potentials midway between those of the film's equilibria with its two neighbouring solids. In rev-vdW-DF2's tests of this slab with Cl, CO and an adatom, a finer k-mesh than the energies' moved an energy of adsorption by up to 0.02 eV (2.5%), a wider cell (where the site was the same) by 0.009 eV (1.1%), and more held layers by 0.01 eV (1.2%), where the percentages are of those energies' mean size.", "method": "Plane-wave PAW DFT in our DFT code. rev-vdW-DF2 made the structures and vibrations, from starts that learned potentials proposed, and r²SCAN+rVV10, optB88-vdW and RPBE are single points on those structures. optB88-vdW is close kin to rev-vdW-DF2, so their agreement shows little. RPBE has no dispersion, so it binds large fragments too weakly, to the slab and to each other. A star marks what is adsorbed. Energies are electronic, with no zero-point energy unless they say so. PET-MAD ran with D3 dispersion. The slab is Ni36Si72, with its lowest 54 atoms held, in a cell of 1.15 nm² by 32.5 Å, with a dipole correction. Its k-mesh is 2×2 shifted for structures and 3×3 shifted for energies, which are extrapolated from a Gaussian smearing of 0.2 eV. Each energy had a search for lower electronic states. rev-vdW-DF2's also tested for a magnet, and the other methods have spin only where it found one. In a bond or a structure the slab's atoms are marked (s) and the layer's (l), and z is from the slab's highest atom under the layer alone. Atoms count as bonded within 1.22 times the sum of their covalent radii plus 0.1 Å, and hollows of different stacking aren't told apart. Wavenumbers are with the slab held still, so by the reduced mass the stretch of a bond to one of its atoms is too low, by up to about half where that atom is much the lighter. The layer is held still too, so the stretch of a heavy atom's bond to one of its light atoms can be several times too low. The layer serves as the surface. Its atoms stay near their places in the lowest arrangement found in which all touch the slab, and none of the slab's moves by over about 1.8 Å. Each energy is taken against that layer alone. Whatever the equation names is added to the whole layer. Whether such a layer would form, or last at a process's temperature, isn't tested here.", "the_layer_alone_in_rev-vdW-DF2": {"copies_by_their_bonds": {"Si to 1 Ni and 3 Si": 9, "Si to 1 Si": 9}, "contacts_of_bonding_length_between_copies": {"Si–Si": 27}}, "known_errors": ["Against 9 binding energies of H, O and small molecules on Ru, Rh and Ir, derived from measurements, the mean absolute error was 0.33 eV (29% of the mean size) in rev-vdW-DF2, 0.49 (43%) in r²SCAN+rVV10, 0.33 (29%) in optB88-vdW and 0.29 (25%) in RPBE. In rev-vdW-DF2, all of them were too strong. RPBE's error is mostly that of NH₃ and two alkanes, which it binds too weakly or not at all. In rev-vdW-DF2, 7 differences between them of over 0.2 eV (0.61 on average) were 25% off, and 100% had the right sign. So rev-vdW-DF2 missed our pass mark (0.2 eV and 25%, with differences under 50% off and 85% right in sign). Trends between faces are barely tested. No measured case had a halogen, a precursor or a large ligand, or was on Mo or a compound.", "That check is of clean faces. Among spectators only two values were checked, water's binding among O on Ru and CO's barrier to burning among O on Rh (with 0.44 of a layer, against the measured 0.5), and the mean absolute error was 0.18 eV (20% of the mean size) in rev-vdW-DF2, 0.33 (37%) in r²SCAN+rVV10, 0.18 (21%) in optB88-vdW and 0.27 (30%) in RPBE. These are too few for a pass.", "A lower arrangement may exist. A fragment that is no step's reactant has seldom had such a start.", "Of 161 random states and tops on covered faces, a search twice as long from another seed found one lower by over 0.1 eV for 29 (18%), by 1.12 eV at most, and only a higher one for 25. It found one for 1 of the 2 that had none.", "In 14 random cases with no spin in the narrower cells, VASP's r²SCAN+rVV10 gave the saddles' heights over their two ends within 0.008 eV of this program's on average (1.0% of their mean size), and 0.04 eV at worst."], "search": "The learned potential PET-MAD relaxed 112 starts, and then 64 changes to the lowest. The starts brought the free molecule down onto the layer, so a lower form may lie behind a barrier. Another learned potential relaxed the lowest again, with more starts. DFT relaxed 5 of the proposed structures.", "reaction": "Si3H8(g) → Si3H8*", "its_energy_eV": {"covered": {"rev-vdW-DF2": -0.45, "r²SCAN+rVV10": -0.45, "optB88-vdW": -0.55, "RPBE": 0.31, "range": "0.86 eV, 195% of their mean size (0.10 eV without RPBE)", "signs": "differ, but only by RPBE's"}, "clean": {"rev-vdW-DF2": -0.53, "r²SCAN+rVV10": -0.51, "optB88-vdW": -0.64, "RPBE": 0.29}}, "rise_from_the_clean_face_eV": {"rev-vdW-DF2": 0.08, "r²SCAN+rVV10": 0.06, "optB88-vdW": 0.09, "RPBE": 0.02, "range": "0.07 eV, of values near zero (0.03 eV without RPBE)", "signs": "too near zero to tell"}, "in_rev-vdW-DF2": {"bonded": "no bond to the slab", "bonded_on_the_clean_face": "no bond to the slab", "bonds_to_the_slab_Å": "none, and the nearest contact is 3.20 Å", "own_bonds_Å": {"Si1–H2": 1.5, "Si1–H3": 1.5, "Si1–H4": 1.5, "Si1–Si5": 2.35, "Si5–H6": 1.5, "Si5–H7": 1.5, "Si5–Si8": 2.35, "Si8–H9": 1.5, "Si8–H10": 1.5, "Si8–H11": 1.5}, "bader_charge_e": -0.06, "bader_charges_e": {"Si1": 1.93, "Si5": 1.26, "Si8": 1.93}, "work_function_eV": {"the_layer_alone": 4.77, "with_it": 4.66}, "wavenumbers_cm-1": "27 30 39 50 64 89 96 160 164 312 372 399 414 444 538 554 662 670 829 843 888 894 903 910 915 2104 2119 2121 2124 2134 2140 2144 2146", "structure_Å": "Si1 0.00 0.00 6.08; H2 -0.10 -0.68 7.41; H3 0.09 -1.06 5.03; H4 -1.25 0.79 5.85; Si5 1.92 1.35 6.08; H6 1.93 2.18 7.33; H7 1.92 2.29 4.92; Si8 3.85 0.00 6.07; H9 5.09 0.79 5.84; H10 3.95 -0.69 7.40; H11 3.75 -1.06 5.02"}, "run_times": ["a search for a fragment's layers with the learned potential PET-MAD (129 atoms): 3,088 s on 16 vCPUs (AMD EPYC).", "anneals by molecular dynamics, and relaxations with a learned potential, and not DFT (126 atoms): 99 s on one shared H100.", "relaxations with a learned potential, and not DFT, 2 runs (126 to 137 atoms): 1 to 9 s each on one shared H100.", "rev-vdW-DF2 relaxation of a slab in our DFT code, 6 runs (126 to 137 atoms): 89 to 284 s each on 16 vCPUs (AMD EPYC).", "rev-vdW-DF2 single point on a slab in our DFT code, with a search for lower electronic states, 4 runs (126 to 137 atoms): 61 to 631 s each on 16 vCPUs (AMD EPYC, Intel Xeon).", "a search for a fragment's poses with the learned potential PET-MAD (137 atoms): 900 s on 16 vCPUs (AMD EPYC).", "r²SCAN+rVV10 single point on a slab in our DFT code, with a search for lower electronic states, 2 runs (126 to 137 atoms): 257 to 602 s each on 16 vCPUs (AMD EPYC, Intel Xeon).", "optB88-vdW single point on a slab in our DFT code, with a search for lower electronic states, 2 runs (126 to 137 atoms): 53 to 178 s each on 16 vCPUs (AMD EPYC, Intel Xeon).", "RPBE single point on a slab in our DFT code, with a search for lower electronic states, 2 runs (126 to 137 atoms): 41 to 45 s each on 16 vCPUs (AMD EPYC).", "rev-vdW-DF2 force constants of an adsorbate by finite differences in our DFT code, 2 runs (137 atoms): 503 to 816 s each on 16 vCPUs (AMD EPYC, Intel Xeon)."]}